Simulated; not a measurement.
{"what": "The passage of one Fe atom through graphene with a divacancy rebuilt as three pentagons and three heptagons.", "series": ["Metals through graphene with a divacancy rebuilt as three pentagons and three heptagons (the metal changes)", "Fe through openings in graphene (the opening changes)"], "method": "Plane-wave PAW DFT in our DFT code, with a smooth cutoff about 510 eV, Gaussian smearing of 0.05 eV, a dipole correction and a search for lower electronic states at each minimum and top. Structures, and every value that names no other method, are from r²SCAN+rVV10 on a shifted 2×2 k-mesh, at its own lattice constant. The values of HSE06+rVV10, rev-vdW-DF2, RPBE are single points at those structures, and not their own minima or saddles. HSE06's rVV10 has our DFT code's own fitted damping. RPBE has no dispersion. Each value under energies includes the change that r²SCAN+rVV10 gave on a shifted 4×4 k-mesh. The periodic cell is neutral, with one guest, and the sheet free-standing, with no substrate, metal film or field. Energies are static, with no zero-point or thermal terms, and with collinear spin and no spin–orbit coupling.", "search": "The learned potential PET-MAD-S 1.6 proposed the structures: it dropped the atom on up to ten spots of each face (or of one, where they're alike) and put it at 16 random places in the sheet, all within 2.3 Å of the defect's middle, and relaxed 5 ways through, of which 2 had their minima relaxed in DFT. The minima and tops given here were then relaxed in r²SCAN+rVV10, with every atom free and the cell fixed, the tops by a climbing elastic band. The atom was also dropped into the widest channel in r²SCAN+rVV10 itself. The path is the lowest over all those hops, which may be joined through copies by symmetry. Hops that looked far lower than the highest weren't climbed. No path was tried on which the atom stays behind in place of one of the sheet's, so a lower route may exist. The landings and the path were chosen on the coarser k-mesh. In choosing the deepest minimum, one more within 0.15 eV of the lowest was also compared on the finer one.", "lab_check": "The barriers are unchecked, as we found no measured one for a metal's passage through a known opening. Against related measurements, mostly on supported sheets or bulk crystals, r²SCAN+rVV10 missed two of our marks. Taking a top under the free atom's energy plus 0.3 eV as passable, it gave 4 of 5 reported outcomes (3 of them inferred with DFT's help), but not the only one that was blocked, Au at bilayer silica. For K on graphene it gave a binding 46% (0.46 eV) stronger, and a height just over 7% lower, than those on graphite, against marks of 25% and 7%. It met our marks on 6 bond lengths in graphene's holes (1.2% off on average; 4 are EXAFS fits of N-doped carbon powders) and on adatoms' sites and magnetism (5 of 6 right, but not Co's site).", "known_errors": "The search can miss a lower path or minimum. A second one, with other random starts and twice the effort, moved 5 of 58 random cases' barriers by over 0.1 eV: one down by 0.4 eV (53%), and four up by 8 to 14%. Another learned potential led DFT to a barrier over 0.1 eV lower in 2 of 27 (by 4 to 5%), and to such a deeper minimum in 1 of 28 (by 7% of its binding). Cells about twice as large moved 10 barriers by 0.05 eV on average (1.5% of their mean, but 45% of the smallest), and their binding energies by up to 7%, though the cases that depend most on the k-mesh weren't among them. In 4 cases VASP, on the same structures, differed by up to 0.02 eV in the barrier (at most 8%) and up to 0.13 eV in the binding energy (29% of that one).", "definitions": "A minimum counts if the guest has pulled none of the sheet's atoms from its place and lies within 3.1 Å of the defect's axis, or else only where no other was found. A landing is the lowest such one that an atom dropped from that side relaxed into, which can lie within the sheet, or at which the proposed paths stopped at over 0.5 Å from the middle on that side, if the way from there has the same top. A barrier is the path's top over that landing, so it leaves out the energy to get away again afterwards. The binding energy is the free atom's and the empty sheet's, less that of the deepest minimum that counts, which needn't lie on the path. A height is over the sheet's middle plane, as that lies about the atom. The solid metal is bcc Fe.", "empty_sheet": {"cell": "C70", "unstrained_lattice_constant_A": 2.455, "faces_are_alike": true, "widest_straight_channel_radius_to_the_nuclei_A": 1.59, "buckling_A": 0.01, "cell_moment_muB": {"r²SCAN+rVV10": 0.0, "HSE06+rVV10": 0.0, "rev-vdW-DF2": 0.0, "RPBE": 0.0}, "about_the_moments": "On the finer k-mesh r²SCAN+rVV10 gives the cell 0.71 μB, so these moments, and the splitting of any levels, come partly from the coarser one.", "work_function_of_the_upper_face_eV": 4.74, "about": "This is the lowest form that was found from starts near the plain cut. One whose atoms have hopped to other sites could be lower."}, "free_atom_moment_muB": {"r²SCAN+rVV10": 4.0, "HSE06+rVV10": 4.0, "rev-vdW-DF2": 4.0, "RPBE": 4.0}, "outcome": "In r²SCAN+rVV10 the cell's moment is 4 μB at the upper landing and 0 at the top, so the barrier assumes that the spin changes freely on the way.", "energies": {"barrier_from_above_eV": {"r²SCAN+rVV10": 2.29, "HSE06+rVV10": 3.27, "rev-vdW-DF2": 1.7, "RPBE": 2.19}, "binding_energy_eV": {"r²SCAN+rVV10": 2.1, "HSE06+rVV10": 1.81, "rev-vdW-DF2": 1.99, "RPBE": 1.38}, "top_over_the_free_atom_eV": {"r²SCAN+rVV10": 0.19, "HSE06+rVV10": 1.46, "rev-vdW-DF2": -0.29, "RPBE": 0.81}, "deepest_minimum_over_the_solid_metal_eV": {"r²SCAN+rVV10": 2.78}, "top_over_the_solid_metal_eV": {"r²SCAN+rVV10": 5.07}, "deepest_minimum_over_an_adatom_on_the_perfect_sheet_eV": {"r²SCAN+rVV10": -1.44, "HSE06+rVV10": -1.67, "rev-vdW-DF2": -1.45, "RPBE": -1.4}, "top_over_an_adatom_on_the_perfect_sheet_eV": {"r²SCAN+rVV10": 0.85, "HSE06+rVV10": 1.6, "rev-vdW-DF2": 0.25, "RPBE": 0.78}}, "agreement": {"barrier_from_above": "The 4 functionals span 1.57 eV (69% of r²SCAN+rVV10's value), and agree on the sign.", "binding_energy": "The 4 functionals span 0.72 eV (34% of r²SCAN+rVV10's value), and agree on the sign.", "top_over_the_free_atom": "The 4 functionals span 1.75 eV (921% of r²SCAN+rVV10's value), and differ in sign."}, "rates": {"about": "log₁₀ of the passages a second of an atom at the upper landing, by Arrhenius's law with an assumed, and not calculated, attempt frequency of 10¹³ per second. It leaves out getting away on the far side, and the atom's leaving by easier ways.", "at_100_C": {"r²SCAN+rVV10": -17.9, "HSE06+rVV10": -31.2, "rev-vdW-DF2": -10.0, "RPBE": -16.6, "spread_in_decades": 21.2}, "at_400_C": {"r²SCAN+rVV10": -4.1, "HSE06+rVV10": -11.5, "rev-vdW-DF2": 0.3, "RPBE": -3.4, "spread_in_decades": 11.8}}, "landing_from_above": {"height_A": 1.43, "nearest_neighbours_A": {"C": [2.14, 2.14, 2.2, 2.2, 2.32, 2.38, 2.38]}, "guest_hirshfeld_moment_muB": 3.08, "guest_bader_charge_e": 0.94, "largest_move_of_a_sheet_atom_A": 0.06, "cell_moment_muB": {"r²SCAN+rVV10": 3.99, "HSE06+rVV10": 4.0, "rev-vdW-DF2": 3.31, "RPBE": 3.45}, "about_the_moments": "On the finer k-mesh r²SCAN+rVV10 gives the cell 3.46 μB, so these moments, and the splitting of any levels, come partly from the coarser one.", "work_function_of_the_upper_face_eV": 4.08}, "top_of_the_path": {"height_A": 0.08, "nearest_neighbours_A": {"C": [1.71, 1.71, 1.79, 1.93, 1.93]}, "guest_hirshfeld_moment_muB": 1.01, "guest_bader_charge_e": 0.88, "sheet_bonds_opened": ["C–C from 1.52 to 2.41 Å", "C–C from 1.52 to 2.41 Å"], "largest_move_of_a_sheet_atom_A": 0.71, "cell_moment_muB": {"r²SCAN+rVV10": 0.0, "HSE06+rVV10": 0.0, "rev-vdW-DF2": 0.0, "RPBE": 0.0}, "work_function_of_the_upper_face_eV": 4.59, "energy_of_bending_the_sheet_alone_eV": 6.67}, "path": {"about": "From above to below, in r²SCAN+rVV10, without the finer mesh. Energies count from the landing from above, and the images' include the smearing's entropy.", "steps": [{"minimum_eV": 0.0, "height_A": 1.43, "nearest_neighbours_A": {"C": [2.14, 2.14, 2.2, 2.2, 2.32, 2.38, 2.38]}}, {"hop": "climbed", "top_eV": 2.26, "images_height_A": [1.43, 1.38, 0.87, 0.08, -0.38, -1.1, -1.43], "images_eV": [0.0, 0.65, 1.65, 2.26, 2.17, 1.31, 0.0], "images_cell_moment_muB": [4.0, 4.0, 2.0, 0.0, 0.0, 4.0, 4.0]}, {"minimum_eV": 0.0, "height_A": -1.43, "nearest_neighbours_A": {"C": [2.14, 2.14, 2.2, 2.2, 2.32, 2.38, 2.38]}}], "crosses_this_far_from_the_axis_A": 1.3}, "structures": {"about": "Cartesian positions in Å, from r²SCAN+rVV10, of the guest and of 24 of the sheet's atoms about its way.", "cell": [[14.728, 0.0, 0.0], [-7.364, 12.755, 0.0], [0.0, 0.0, 14.0]], "empty": ["C -1.27 3.60 0.00", "C -0.17 2.70 0.00", "C 2.36 -2.65 0.00", "C 3.62 -3.43 0.00", "C 2.42 -1.20 0.00", "C 2.42 1.20 0.00", "C 3.75 0.69 0.00", "C 1.12 3.37 0.00", "C 2.36 2.65 0.00", "C 3.75 -0.70 0.00", "C -3.47 0.72 0.00", "C -2.48 -2.90 0.00", "C -1.27 -3.59 0.00", "C -3.48 -0.72 0.00", "C -2.25 -1.50 0.00", "C -2.25 1.50 0.00", "C -2.48 2.90 0.00", "C 1.16 -4.84 0.00", "C -0.17 -2.70 0.00", "C 1.12 -3.37 0.00", "C 0.00 0.00 0.00", "C 1.49 0.00 0.00", "C -0.74 1.29 0.00", "C -0.74 -1.29 0.00"], "landing_from_above": ["Fe 0.89 -1.53 1.41", "C -1.27 3.60 -0.01", "C -0.17 2.71 -0.01", "C 2.37 -2.67 -0.06", "C 3.63 -3.44 -0.02", "C 2.44 -1.20 -0.03", "C 2.44 1.22 0.01", "C 3.76 0.70 0.01", "C 1.12 3.37 0.00", "C 2.37 2.66 0.01", "C 3.77 -0.69 0.01", "C -3.48 0.72 0.00", "C -2.49 -2.90 0.01", "C -1.29 -3.60 0.01", "C -3.49 -0.72 0.01", "C -2.27 -1.50 0.01", "C -2.26 1.50 -0.01", "C -2.48 2.90 -0.01", "C 1.16 -4.86 -0.02", "C -0.18 -2.71 -0.03", "C 1.12 -3.39 -0.06", "C -0.02 0.03 -0.05", "C 1.49 0.03 -0.02", "C -0.75 1.30 -0.01", "C -0.77 -1.28 -0.02"], "top_of_the_path": ["Fe 0.66 -1.14 0.35", "C -1.31 3.69 -0.52", "C -0.23 2.84 -0.35", "C 2.55 -2.95 0.51", "C 3.75 -3.61 0.26", "C 2.52 -1.57 0.60", "C 2.39 1.31 0.12", "C 3.66 0.63 0.24", "C 1.10 3.44 -0.21", "C 2.35 2.74 -0.04", "C 3.69 -0.80 0.41", "C -3.53 0.77 -0.21", "C -2.37 -2.85 0.23", "C -1.15 -3.60 0.41", "C -3.55 -0.67 -0.04", "C -2.33 -1.41 0.12", "C -2.35 1.62 -0.35", "C -2.54 2.98 -0.52", "C 1.25 -5.05 0.27", "C 0.10 -2.96 0.60", "C 1.29 -3.68 0.51", "C -0.22 0.39 0.00", "C 1.27 0.45 0.17", "C -0.89 1.54 -0.27", "C -1.02 -0.88 0.17"]}, "run_times": ["relaxation with r²SCAN+rVV10 in our DFT code (2 atoms): 4 s on 8 vCPUs (AMD EPYC).", "starting structures, relaxed by the learned potential PET-MAD-S 1.6 (70 atoms): 69 s on 4 vCPUs (AMD EPYC).", "r²SCAN+rVV10 relaxations in our DFT code, with searches for lower electronic states, 10 runs (70 to 71 atoms): 52 to 1,415 s each on 16 vCPUs (AMD EPYC, AMD EPYC 9755).", "a search for resting places and paths, by the learned potential PET-MAD-S 1.6 (71 atoms): 1,059 s on 8 vCPUs (AMD EPYC).", "r²SCAN+rVV10 climbing elastic band in our DFT code, with a search for lower electronic states at its top, 2 runs (71 atoms): 1,738 to 5,405 s each on 16 vCPUs (AMD EPYC, Intel Xeon).", "single points in our DFT code, with searches for lower electronic states, by r²SCAN+rVV10, rev-vdW-DF2, RPBE, 5 runs (1 to 71 atoms): 396 to 1,740 s each on 16 vCPUs (AMD EPYC, AMD EPYC 9755, Intel Xeon).", "HSE06+rVV10 single point in our DFT code, started from r²SCAN+rVV10's, with searches for lower electronic states, 2 runs (71 atoms): 33 to 34 s each on one H100.", "single points in our DFT code, with searches for lower electronic states, by r²SCAN+rVV10 (70 atoms): 565 s on 16 vCPUs (Intel Xeon).", "HSE06+rVV10 single point in our DFT code, started from r²SCAN+rVV10's, with searches for lower electronic states, 2 runs (1 to 70 atoms): 24 to 28 s each on one H200.", "r²SCAN+rVV10 relaxation of the solid metal in our DFT code (1 atoms): 9 s on 8 vCPUs (AMD EPYC)."]}